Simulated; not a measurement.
{"subject": "A step of wet etching: the Si–Si bond of Si(OH)F₂–SiH₃, attacked in water by peracetic acid, as an oxidant, with 3 further water molecules", "context": "The cluster is a free molecule that stands for one site of silicon, with no lattice to hold it. The etchant is met in mixtures of HF, H₂O₂ and acetic acid. Clusters and etchants are crossed systematically, so this needn't be a workable etch, and one step's rate isn't a film's etch rate.", "cluster_smiles": "O[Si:1](F)(F)[SiH3:2]", "etchant_smiles": "[OH:3][O:4]C(C)=O", "numbered_atoms": "1 is the centre, 2 leaves it, and 3 or an atom like it attacks, and parts from 4. Protons on N, O, S and halogens are free to move, so the names are of the starting forms.", "total_charge": 0, "method": {"search": "A learned potential (OrbMol-v2), with a correction for the solvent that we fitted to DFT, searched at random for the complexes, intermediates and saddles, with protons passing directly or by way of the other molecules. It kept only paths on which the named etchant breaks the named bond, though a water may bind the centre too, and which leave the cluster's other bonds whole. So an attack by another of the molecules, on another bond or on a capping group may be faster. Most of that search ran on a quicker network that we taught to copy the potential, which then refined the lowest. All structures are closed shells, so no path by way of radicals, or of the solid's own electrons and holes, was searched.", "structures_and_vibrations": "B3LYP-D4 in PySCF, in a C-PCM continuum of water with SMD's radii (but at least 2 Å for metals), then converged the lowest candidates, followed each saddle downhill to both its ends by relaxations in short steps, and gave the vibrations, by differences of its forces. Its basis is def2-SVP on H to F, and def2-TZVP on heavier atoms without the main groups' f functions, with diffuse functions on N, chalcogens and halogens. Every structure, vibration and energy here is from DFT or beyond. ", "energies": "Final energies are single points by PySCF, in the def2-TZVPD basis with density fitting, in SMD's continuum of water at 25 °C, with SMD18's radii for Br and I and at least 2 Å for each metal. Elements past Kr have def2's scalar-relativistic core potentials, and there is no other relativity, no spin–orbit coupling and no counterpoise correction. The second continuum is C-PCM, with 1.2 times the van der Waals radii (1.32 Å for H, and at least 2.4 Å for metals) and no surface tensions. The values in a vacuum are on the same structures. There most ions with two or more negative charges don't bind their last electrons, which only the basis holds in. CCSD(T) is a composite estimate of its basis limit in a vacuum, with ωB97M-V's solvation energy added: Hartree–Fock in quadruple zeta, MP2's correlation extrapolated from triple and quadruple zeta (both by PySCF), and Psi4's DLPNO-CCSD(T) less its local MP2 in triple zeta, with its normal cut-offs, but for a tight one on pairs and looser ones on triples. The bases are jun-cc-pV(n+d)Z for H, B to F and Al to Cl, cc-pwCVnZ for the d block, and aug-cc-pwCVnZ less its highest diffuse shell for the heavier p block, with core potentials from Cu on. The d block's outer cores and the heavier p block's d shells are correlated, and other cores are frozen. On 14 small reactions of ours, the local approximation was 0.014 eV (0.6% of their mean size) from canonical CCSD(T) on average, and at most 0.04 eV (3%), and bound every complex a little too weakly.", "charges_and_bond_orders": "Charges, Wiberg's bond orders (both in intrinsic atomic orbitals) and frontier levels are ωB97M-V's in SMD. Atoms are numbered by their lines in that point's own structure, and angles are in degrees.", "free_energies": "A free energy adds to each method's energy the zero-point and thermal terms of a rigid rotor and harmonic oscillator, with Grimme's free-rotor entropy for soft modes, at 1 mol/L. Each state is the lowest arrangement that was found for it, with no symmetry number or entropy of conformers, so values are for one bond. Changes of conformer and of hydrogen bonds, the moves of protons away from an intermediate's centre or within the reactants' and products' complexes, and a metal's uptake of water are all taken to be fast.", "barriers_and_rates": "The barrier is the largest rise in free energy along the path, from the separate reactants, their complex, or any intermediate that is reached before that rise's top. B3LYP-D4, with estimated thermal terms, judges which minima off the path are so reached. But where such a minimum seemed deep enough to raise the barrier, and its way in lay within about 30 kJ/mol of that top, ωB97M-V at 25 °C settles it for all methods. Every method's barrier is along the path that is lowest by ωB97M-V, which needn't be its own lowest. Rates are Eyring's, with no tunnelling or recrossing. The continuum is that of pure water at 25 °C at every temperature, which is a rough stand-in for a hot or concentrated bath, and its own entropy is counted in the energy. Bringing molecules together costs a gas's entropy here, so a barrier from the separate reactants probably grows too fast with temperature, by roughly 15 kJ/mol in 100 K, and these rates give no reliable activation energy."}, "known_errors": "These calculations missed their check against measurements, in every method. On 31 measured rates of molecules in water, ωB97M-V's barriers are 13 kJ/mol (17%) off on average, which is over a hundredfold in rate. It orders 49 of 53 clearly different pairs of molecules' rates rightly, but its differences are about as far off as the measured ones are large. Against 19 etch rates of Si, Ge and their compounds, each taken as one site's barrier, it's 27 kJ/mol (30%) off, and orders only 16 of 21 clear pairs rightly, so it doesn't predict selectivities. Its 22 activation energies are 30 kJ/mol (51%) too low on average. No molecule tested an oxidation, fluoride's attack on Si, or any bond of Si or Ge but Si–O, and nothing tested HfO₂, ZrO₂, a low-k film or any III–V compound but AlN. For Si–Si and Si–H bonds, ωB97M-V's barriers are 4 kJ/mol (5%) off on average against five etch rates of silicon, in baths with no oxidant. In our oxidations by peroxides, ωB97M-V is on average 14 kJ/mol (about 12% of the barrier) above CCSD(T) at 100 highest saddles whose O–O is over 1.7 Å, by up to 49, but on average level with it at 292 shorter ones. So a barrier with a long O–O is probably too high, and its choice between two mechanisms with unlike O–O lengths is unreliable. The products' complex is the lowest oxidised form that was found, which may lie further steps beyond the last saddle. In our own tests, three new searches in place of the one, with an earlier and less thorough way of following them up, moved 102 barriers by 4 kJ/mol (6%) on average, 13 of them by over 10, and by at most 26. Converging and vibrating the structures again in a triple-zeta basis on every atom moved 21 smaller cases' barriers by 1.2 kJ/mol (1.4%) on average, and by at most 4. The forces leave out the grid's response. Adding it, on a finer grid, moved 34 structures' free energies by 0.3 kJ/mol on average (0.4% of a typical barrier), and by at most 3.", "separate_reactants": {"about": "The zero of every level is the cluster alone at 1 mol/L, and the etchant together with its waters at 1 mol/L, each in the continuum.", "cluster": {"centre": "Si2", "centre's_charge": 1.64, "centre's_neighbours": [{"atoms": "Si2–Si5", "group": "SiH₃, which leaves", "length_ang": 2.332, "bond_order": 0.93, "charge": 0.35}, {"atoms": "Si2–O1", "group": "OH", "length_ang": 1.621, "bond_order": 0.82, "charge": -0.9, "hydrogen_bonds_accepted": 0, "angle_from_the_leaving_atom": 111}, {"atoms": "Si2–F3", "group": "F", "length_ang": 1.616, "bond_order": 0.62, "charge": -0.59, "hydrogen_bonds_accepted": 0, "angle_from_the_leaving_atom": 112}, {"atoms": "Si2–F4", "group": "F", "length_ang": 1.616, "bond_order": 0.62, "charge": -0.59, "hydrogen_bonds_accepted": 0, "angle_from_the_leaving_atom": 112}], "highest_filled_eV": -11.064, "lowest_empty_eV": 0.786}, "etchant_with_its_waters": {"molecules": "C₂H₄O₃ + 3 H₂O", "highest_filled_eV": -11.032}}, "mechanism": "oxidation in several steps", "lowest_path_found": [{"point": "the reactants' complex", "molecules": "Si₂H₄OF₂ + C₂H₄O₃ + 3 H₂O", "free_energy_at_25_C_kJ_per_mol": {"ωB97M-V": 16.8, "PBE0-D3(BJ)": 16.3, "r²SCAN-D4": 12.1, "LC-ωPBE-D3(BJ)": 18.7, "ωB97M-V in C-PCM": 17.4}, "energy_without_thermal_terms_by_ωB97M-V_kJ_per_mol": -37.7, "centre": "Si2", "centre's_charge": 1.62, "centre's_neighbours": [{"atoms": "Si2–Si5", "group": "SiH₃, which leaves", "length_ang": 2.336, "bond_order": 0.92, "charge": 0.34}, {"atoms": "Si2–O1", "group": "OH", "length_ang": 1.625, "bond_order": 0.78, "charge": -0.9, "hydrogen_bonds_accepted": 1, "angle_from_the_leaving_atom": 117}, {"atoms": "Si2–F3", "group": "F", "length_ang": 1.617, "bond_order": 0.62, "charge": -0.58, "hydrogen_bonds_accepted": 0, "angle_from_the_leaving_atom": 112}, {"atoms": "Si2–F4", "group": "F", "length_ang": 1.617, "bond_order": 0.62, "charge": -0.59, "hydrogen_bonds_accepted": 0, "angle_from_the_leaving_atom": 111}], "imaginary_modes_counted_as_real_per_cm": ["8i"]}, {"point": "saddle 1", "what": "Between the two ends of its descents, Si2–O6 forms and H18 moves from O6 to O11.", "unstable_mode_per_cm": "145i", "that_mode_mostly_changes": ["Si2–O6", "O6–H18"], "free_energy_at_25_C_kJ_per_mol": {"ωB97M-V": 46.2, "PBE0-D3(BJ)": 44.0, "r²SCAN-D4": 33.8, "LC-ωPBE-D3(BJ)": 48.5, "ωB97M-V in C-PCM": 57.1}, "energy_without_thermal_terms_by_ωB97M-V_kJ_per_mol": -15.2, "centre": "Si2", "centre's_charge": 1.6, "centre's_neighbours": [{"atoms": "Si2–Si5", "group": "SiH₃, which leaves", "length_ang": 2.338, "bond_order": 0.91, "charge": 0.32}, {"atoms": "Si2–O1", "group": "OH", "length_ang": 1.645, "bond_order": 0.75, "charge": -0.9, "hydrogen_bonds_accepted": 1, "angle_from_the_leaving_atom": 124}, {"atoms": "Si2–F3", "group": "F", "length_ang": 1.623, "bond_order": 0.62, "charge": -0.59, "hydrogen_bonds_accepted": 0, "angle_from_the_leaving_atom": 117}, {"atoms": "Si2–F4", "group": "F", "length_ang": 1.648, "bond_order": 0.56, "charge": -0.62, "hydrogen_bonds_accepted": 0, "angle_from_the_leaving_atom": 101}, {"atoms": "Si2–O6", "group": "O(O)", "length_ang": 2.323, "bond_order": 0.21, "charge": -0.5, "hydrogen_bonds_accepted": 1, "angle_from_the_leaving_atom": 75}], "other_changing_bonds": [{"atoms": "O6–H18", "length_ang": 1.386, "bond_order": 0.29}, {"atoms": "O11–H18", "length_ang": 1.089, "bond_order": 0.55}], "other_imaginary_modes_counted_as_real_per_cm": ["43i"]}, {"point": "intermediate 1", "what": "an adduct", "molecules": "Si₂C₂H₇O₄F₂⁻ + H₃O⁺ + 2 H₂O", "free_energy_at_25_C_kJ_per_mol": {"ωB97M-V": 39.0, "PBE0-D3(BJ)": 37.8, "r²SCAN-D4": 22.1, "LC-ωPBE-D3(BJ)": 43.8, "ωB97M-V in C-PCM": 49.2}, "energy_without_thermal_terms_by_ωB97M-V_kJ_per_mol": -31.4, "centre": "Si2", "centre's_charge": 1.62, "centre's_neighbours": [{"atoms": "Si2–Si5", "group": "SiH₃, which leaves", "length_ang": 2.362, "bond_order": 0.85, "charge": 0.28}, {"atoms": "Si2–O1", "group": "OH", "length_ang": 1.688, "bond_order": 0.67, "charge": -0.85, "hydrogen_bonds_accepted": 1, "angle_from_the_leaving_atom": 126}, {"atoms": "Si2–F3", "group": "F", "length_ang": 1.709, "bond_order": 0.49, "charge": -0.64, "hydrogen_bonds_accepted": 0, "angle_from_the_leaving_atom": 89}, {"atoms": "Si2–F4", "group": "F", "length_ang": 1.645, "bond_order": 0.59, "charge": -0.6, "hydrogen_bonds_accepted": 0, "angle_from_the_leaving_atom": 123}, {"atoms": "Si2–O6", "group": "O(O)", "length_ang": 1.8, "bond_order": 0.5, "charge": -0.53, "hydrogen_bonds_accepted": 1, "angle_from_the_leaving_atom": 85}]}, {"point": "saddle 2", "what": "Between the two ends of its descents, Si5–O6 forms, Si2–Si5 breaks and O6–O7 breaks.", "unstable_mode_per_cm": "452i", "that_mode_mostly_changes": ["O6–O7", "Si5–O6"], "free_energy_at_25_C_kJ_per_mol": {"ωB97M-V": 54.9, "PBE0-D3(BJ)": 41.4, "r²SCAN-D4": 7.4, "LC-ωPBE-D3(BJ)": 72.6, "ωB97M-V in C-PCM": 68.0}, "energy_without_thermal_terms_by_ωB97M-V_kJ_per_mol": -5.7, "centre": "Si2", "centre's_charge": 1.7, "centre's_neighbours": [{"atoms": "Si2–Si5", "group": "SiH₃, which leaves", "length_ang": 2.427, "bond_order": 0.68, "charge": 0.33}, {"atoms": "Si2–O1", "group": "OH", "length_ang": 1.68, "bond_order": 0.67, "charge": -0.86, "hydrogen_bonds_accepted": 1, "angle_from_the_leaving_atom": 125}, {"atoms": "Si2–F3", "group": "F", "length_ang": 1.638, "bond_order": 0.59, "charge": -0.6, "hydrogen_bonds_accepted": 0, "angle_from_the_leaving_atom": 125}, {"atoms": "Si2–F4", "group": "F", "length_ang": 1.686, "bond_order": 0.51, "charge": -0.63, "hydrogen_bonds_accepted": 0, "angle_from_the_leaving_atom": 88}, {"atoms": "Si2–O6", "group": "O(O)", "length_ang": 1.712, "bond_order": 0.62, "charge": -0.57, "hydrogen_bonds_accepted": 0, "angle_from_the_leaving_atom": 73}], "other_changing_bonds": [{"atoms": "Si5–O6", "length_ang": 2.534, "bond_order": 0.18}, {"atoms": "O6–O7", "length_ang": 1.638, "bond_order": 0.71}]}, {"point": "the products' complex", "molecules": "Si₂H₄O₂F₂ + C₂H₄O₂ + 3 H₂O", "free_energy_at_25_C_kJ_per_mol": {"ωB97M-V": -529.5, "PBE0-D3(BJ)": -507.6, "r²SCAN-D4": -520.9, "LC-ωPBE-D3(BJ)": -519.6, "ωB97M-V in C-PCM": -523.9}, "energy_without_thermal_terms_by_ωB97M-V_kJ_per_mol": -596.4, "centre": "Si2", "centre's_charge": 2.06, "centre's_neighbours": [{"atoms": "Si2–Si5", "group": "SiH₃(O), which leaves", "length_ang": 3.184, "bond_order": 0, "charge": 1.04}, {"atoms": "Si2–O1", "group": "OH", "length_ang": 1.601, "bond_order": 0.81, "charge": -0.92, "hydrogen_bonds_accepted": 1}, {"atoms": "Si2–F3", "group": "F", "length_ang": 1.6, "bond_order": 0.64, "charge": -0.58, "hydrogen_bonds_accepted": 0}, {"atoms": "Si2–F4", "group": "F", "length_ang": 1.6, "bond_order": 0.64, "charge": -0.57, "hydrogen_bonds_accepted": 0}, {"atoms": "Si2–O6", "group": "O(Si)", "length_ang": 1.591, "bond_order": 0.78, "charge": -1.02, "hydrogen_bonds_accepted": 0}]}], "barrier": {"at_25_C_kJ_per_mol": {"ωB97M-V": 54.9, "PBE0-D3(BJ)": 44.0, "r²SCAN-D4": 33.8, "LC-ωPBE-D3(BJ)": 72.6, "ωB97M-V in C-PCM": 68.0}, "range_over_the_methods_kJ_per_mol": 38.8, "that_range_as_percent_of_ωB97M-V's_barrier": 71, "by_ωB97M-V_it_runs": "from the separate reactants to saddle 2", "its_parts_by_ωB97M-V_kJ_per_mol": {"energy_in_a_vacuum": 52.8, "the_continuum": -58.5, "zero_point_energy": 4.7, "thermal_enthalpy": -1.5, "minus_T_times_entropy": 57.3}, "the_same_rise_by_the_structures'_B3LYP-D4_kJ_per_mol": 35.3}, "rates": [{"celsius": 25, "barrier_by_ωB97M-V_kJ_per_mol": 54.9, "log10_of_the_rate_per_second_with_1_mol_per_L_of_etchant": {"ωB97M-V": 3.2, "PBE0-D3(BJ)": 5.1, "r²SCAN-D4": 6.9, "LC-ωPBE-D3(BJ)": 0.1, "ωB97M-V in C-PCM": 0.9}, "log10_of_the_dilute_rate_constant_from_the_separate_reactants_by_ωB97M-V_L_per_mol_s": 3.2}, {"celsius": 80, "barrier_by_ωB97M-V_kJ_per_mol": 65.9, "log10_of_the_rate_per_second_with_1_mol_per_L_of_etchant": {"ωB97M-V": 3.1, "PBE0-D3(BJ)": 4.7, "r²SCAN-D4": 6.2, "LC-ωPBE-D3(BJ)": 0.5, "ωB97M-V in C-PCM": 1.2}}], "net_reaction": {"about": "That bond's reaction with the neutral reagent, between separate molecules in the continuum with no explicit water, each at 1 mol/L but for water, which is pure. The path's own products may differ from these, as by taking up water. Against eight measured equilibria, ωB97M-V's net reactions are 28 kJ/mol (109%) too favourable for the four in which HF replaces a borate's OH, and 6 (47%) off on average for the rest.", "smiles": "CC(=O)OO + O[Si](F)(F)[SiH3] >> CC(=O)O + O[Si](F)(F)O[SiH3]", "free_energy_at_25_C_kJ_per_mol": {"ωB97M-V": -541.5, "PBE0-D3(BJ)": -515.2, "r²SCAN-D4": -524.1, "LC-ωPBE-D3(BJ)": -531.3, "CCSD(T)": -551.8, "ωB97M-V in C-PCM": -542.1}, "energy_without_thermal_terms_by_ωB97M-V_kJ_per_mol": -551.9}, "other_saddles_or_held_points": {"about": "These are the structures' own B3LYP-D4 energies, with no thermal terms, above the reactants' complex. None is on the paths above.", "list": [{"between": ["intermediate 1", "an adduct"], "is_a_saddle": true, "energy_kJ_per_mol": 23.0, "changing_bonds_ang": ["O–H 1.18", "O–H 1.24"]}, {"between": ["the products' complex", "an adduct"], "is_a_saddle": true, "energy_kJ_per_mol": 43.5, "changing_bonds_ang": ["O–H 1.11", "Si–Si 2.44", "Si–O 2.52", "O–O 1.67", "O–H 1.34"]}]}, "starts_in_the_search": 8403, "series": ["Si–SiH₃, with OH or F on the centre, in which what changes is the number of F groups on the centre", "Si(OH)F₂–SiH₃ with each etchant"], "structures_ang": {"the separate cluster": ["O -1.196 1.135 -1.026", "Si -0.057 -0.004 -0.840", "F -0.534 -1.369 -1.561", "F 1.257 0.402 -1.687", "Si 0.439 -0.342 1.413", "H -1.529 1.411 -1.896", "H 0.982 0.920 1.968", "H -0.807 -0.726 2.118", "H 1.445 -1.427 1.511"], "the reactants' complex": ["O 1.323 -1.297 -0.393", "Si 0.325 -2.129 -1.368", "F -0.913 -2.717 -0.511", "F 1.157 -3.472 -1.715", "Si -0.395 -1.064 -3.318", "O -1.368 0.069 -0.571", "O -1.306 1.496 -0.600", "C -0.084 1.992 -0.323", "C -0.084 3.486 -0.403", "O 0.880 1.302 -0.047", "O -1.956 -0.433 1.877", "O 1.881 -2.030 2.246", "O 0.336 0.006 3.228", "H -1.133 -0.246 2.407", "H -0.021 0.367 -3.243", "H -1.863 -1.212 -3.451", "H 0.273 -1.688 -4.489", "H -1.637 -0.120 0.402", "H -1.080 3.888 -0.621", "H 0.624 3.784 -1.192", "H 0.285 3.882 0.555", "H 1.103 -0.338 -0.233", "H -2.639 0.152 2.239", "H 2.832 -1.957 2.419", "H 1.781 -1.848 1.286", "H 0.948 -0.706 2.911", "H 0.730 0.833 2.908"], "saddle 1": ["O 1.808 -0.885 -0.018", "Si 1.389 -1.059 -1.600", "F 1.677 0.292 -2.452", "F 2.692 -1.932 -2.107", "Si -0.365 -2.420 -2.332", "O -0.535 0.092 -0.992", "O -0.583 1.526 -1.044", "C 0.165 2.144 -0.127", "C 0.022 3.633 -0.208", "O 0.863 1.554 0.687", "O -1.556 -0.703 1.115", "O -1.178 1.221 2.849", "O 0.257 -2.484 1.718", "H -0.927 -1.450 1.388", "H -0.989 -1.804 -3.530", "H -1.390 -2.594 -1.276", "H 0.154 -3.762 -2.708", "H -1.138 -0.316 0.187", "H 1.026 4.077 -0.285", "H -0.434 3.982 0.732", "H -0.597 3.943 -1.058", "H 1.410 -0.078 0.392", "H -1.447 0.022 1.814", "H -0.300 1.545 2.583", "H -1.071 0.922 3.767", "H 0.951 -2.093 1.144", "H 0.097 -3.371 1.359"], "intermediate 1": ["O 1.897 0.730 -0.880", "Si 0.748 0.181 -1.988", "F 1.819 0.365 -3.307", "F -0.190 1.417 -2.533", "Si 0.419 -2.070 -2.627", "O -0.422 -0.193 -0.672", "O -0.677 0.943 0.213", "C -1.883 0.920 0.796", "C -2.877 -0.111 0.380", "O -2.060 1.777 1.654", "O 0.480 2.246 2.836", "O 0.395 -1.650 1.557", "O 1.896 0.430 1.686", "H 0.816 3.142 2.673", "H -0.154 -2.100 -4.001", "H -0.468 -2.877 -1.749", "H 1.742 -2.752 -2.683", "H 0.867 -2.484 1.404", "H -2.498 -1.109 0.647", "H -3.827 0.079 0.890", "H -3.007 -0.094 -0.712", "H 2.741 1.011 -1.266", "H -0.419 2.227 2.437", "H 1.349 -0.435 1.751", "H 0.039 -1.383 0.680", "H 1.930 0.617 0.684", "H 1.343 1.175 2.129"], "saddle 2": ["O -1.718 1.101 -0.998", "Si -2.295 -0.465 -0.801", "F -2.262 -1.238 -2.245", "F -3.921 -0.047 -0.961", "Si -2.862 -1.497 1.321", "O -0.846 -1.122 -0.168", "O 0.489 -0.949 -1.102", "C 1.583 -1.179 -0.415", "C 2.809 -1.202 -1.295", "O 1.626 -1.382 0.797", "O 0.277 0.363 2.416", "O 2.332 2.192 -0.651", "O 0.060 2.105 0.577", "H -2.364 1.761 -1.296", "H -3.389 -0.396 2.174", "H -3.988 -2.429 1.029", "H -1.856 -2.246 2.110", "H 0.705 -0.371 1.912", "H 3.044 -2.256 -1.513", "H 2.646 -0.673 -2.242", "H 3.653 -0.762 -0.746", "H 0.909 0.608 3.110", "H 0.160 1.431 1.358", "H 2.317 1.691 -1.483", "H 2.579 3.095 -0.906", "H -0.637 1.725 -0.060", "H 0.950 2.141 0.078"], "the products' complex": ["O -0.809 1.959 -0.134", "Si -1.442 1.156 1.098", "F -2.513 2.088 1.835", "F -0.330 0.862 2.210", "Si -2.394 -1.683 0.016", "O -2.190 -0.192 0.703", "O 0.815 -1.223 -0.047", "C 1.694 -0.935 0.891", "C 1.574 -1.785 2.121", "O 2.547 -0.056 0.756", "O -1.247 1.149 -2.777", "O 1.146 -0.110 -2.368", "O 1.727 2.297 -0.404", "H 0.194 2.126 -0.221", "H -1.735 -2.705 0.856", "H -3.853 -1.932 -0.030", "H -1.842 -1.683 -1.355", "H -1.254 1.491 -1.857", "H 2.069 -1.301 2.971", "H 0.520 -1.991 2.347", "H 2.069 -2.750 1.919", "H -1.976 0.511 -2.813", "H 2.114 1.467 -0.036", "H 0.282 0.321 -2.594", "H 1.779 0.623 -2.315", "H 2.075 3.013 0.150", "H 0.980 -0.717 -0.919"]}, "run_times": ["search by a learned potential (OrbMol-v2) plus a model of solvation (27 atoms): 1,148 s on 32 vCPUs (Intel Xeon).", "convergence of saddles, with the descents to their ends, by B3LYP-D4 in C-PCM water, in PySCF, 4 runs (27 atoms): 820 to 1,551 s each on 8 vCPUs (AMD EPYC, Intel Xeon).", "relaxation of the lowest candidates by B3LYP-D4 in C-PCM water, in PySCF, 3 runs (27 atoms): 654 to 916 s each on 8 vCPUs (Intel Xeon).", "vibrations by B3LYP-D4 in C-PCM water, in PySCF, 6 runs (18 to 27 atoms): 214 to 1,047 s each on 16 vCPUs (AMD EPYC).", "def2-TZVPD single points in PySCF, in four functionals in SMD water, and in ωB97M-V also in C-PCM and a vacuum, 8 runs (27 atoms): 490 to 893 s each on 8 vCPUs (AMD EPYC, Intel Xeon).", "search by a learned potential (OrbMol-v2) plus a model of solvation, 4 runs (8 to 10 atoms): 22 to 279 s each on 4 vCPUs (AMD EPYC, Intel Xeon).", "relaxation of the lowest candidates by B3LYP-D4 in C-PCM water, in PySCF, 5 runs (8 to 18 atoms): 30 to 294 s each on 4 vCPUs (AMD EPYC).", "vibrations by B3LYP-D4 in C-PCM water, in PySCF, 4 runs (8 to 10 atoms): 50 to 150 s each on 4 vCPUs (AMD EPYC, Intel Xeon).", "search by a learned potential (OrbMol-v2) plus a model of solvation (18 atoms): 634 s on 16 vCPUs (AMD EPYC).", "def2-TZVPD single points in PySCF, in four functionals in SMD water, and in ωB97M-V also in C-PCM and a vacuum, 5 runs (8 to 18 atoms): 44 to 325 s each on 4 vCPUs (AMD EPYC, Intel Xeon)."]}